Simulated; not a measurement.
{"formula": "Zr2V4Zn3N3", "space_group": "C2/c", "property": "relaxed structure and formation energy", "method": {"name": "r²SCAN", "program": "dft", "known_error": "On compounds other than oxides and halides in our tests, it missed measured formation enthalpies by 0.06 eV per atom and volumes by 1.6% on average. Its competing phases and elements may have used any of our builds. Put on one zero, their energies agreed within 0.13 meV per atom in nine of ten, but about one magnetic run in fifty ended in another state."}, "notes": ["A learned potential took the relaxation's first steps, and DFT finished it. No distortion of lower symmetry was looked for, except any that an order of spins or orbitals brings, so the crystal may be unstable against one.", "The hull is built from a list of measured and predicted phases of these elements, in the same method. Most of those were relaxed by a learned potential and then loosely by DFT, which in a few left the potential's cell as it was.", "In our tests the cohesive energies of 22 transition metals missed by 0.4 eV per atom on average, and a compound carries its elements' errors in proportion.", "The states at the Fermi level are averaged over about 0.1 eV.", "A label such as V1 counts that element's sites, in the structure's order.", "Our list of phases has no other structure of this formula, so none was compared."], "structure": {"cell": {"a": 8.942, "b": 5.162, "c": 13.326, "beta": 102.85}, "sites": [["Zr", "8f", 0.0421, 0.0803, 0.8836], ["V", "8f", 0.1077, 0.4104, 0.0743], ["V", "8f", 0.2287, 0.4203, 0.4259], ["Zn", "4e", 0, 0.4295, 0.25], ["Zn", "8f", 0.2444, 0.1604, 0.2509], ["N", "4c", 0.25, 0.25, 0], ["N", "8f", 0.0827, 0.2477, 0.5002]], "relaxed_in": "r²SCAN", "before_relaxation": {"source": "a calculated one from the Open Quantum Materials Database", "space_group": "C2/c", "cell": {"a": 8.998, "b": 5.194, "c": 13.343, "beta": 102.96}, "sites": [["Zr", "8f", 0.0424, 0.0811, 0.8843], ["V", "8f", 0.1079, 0.4101, 0.0742], ["V", "8f", 0.2286, 0.4199, 0.4259], ["Zn", "4e", 0, 0.4302, 0.25], ["Zn", "8f", 0.2434, 0.158, 0.251], ["N", "4c", 0.25, 0.25, 0], ["N", "8f", 0.0829, 0.2483, 0.5002]]}}, "values": {"formation_energy_eV_per_atom": -0.984, "energy_above_hull_meV_per_atom": 14, "cohesive_energy_eV_per_atom": 5.05, "band_gap_eV": 0.0, "states_at_fermi_level_per_eV_per_atom": 0.46, "unenhanced_sommerfeld_coefficient_mJ_per_K2_per_mol_of_atoms": 1.09, "density_g_per_cm3": 6.91, "volume_Å3_per_atom": 12.49, "magnetic_order": "none", "dimensions_of_bonding": 3, "is_polar": false, "nearest_neighbours_Å": {"V–N": 1.96, "Zr–N": 2.27, "Zn–Zn": 2.58}, "neighbours": {"Zr": "3 N (2 at 2.27 and 1 at 2.31 Å), 8 V at 2.98 to 3.06 Å, 6 Zn at 3.05 to 3.19 Å and 2 Zr at 3.45 and 3.47 Å", "V1 and V2": "3 N at 1.96 to 2.01 Å, 5 V (2 at 2.61 and 3 at 2.92 to 3.01 Å), 3 Zn at 2.72 to 2.75 Å and 4 Zr at 2.98 to 3.06 Å", "Zn1 and Zn2": "4 Zn at 2.58 to 2.59 Å, 4 V at 2.72 to 2.75 Å and 4 Zr at 3.05 to 3.19 Å", "N1": "4 V at 1.96 Å and 2 Zr at 2.31 Å [NV₄Zr₂ octahedron, angles 83 to 97°]", "N2": "4 V (2 at 1.96 and 2 at 2.01 Å) and 2 Zr at 2.27 Å [NV₄Zr₂ octahedron, angles 81 to 99°]"}, "lowest_mixture_of_other_formulas": [{"formula": "V3Zn2N", "space_group": "P4_132", "share_of_atoms": 0.638, "formation_energy_eV_per_atom": -0.646, "structure_is_from": "the Materials Project"}, {"formula": "ZrN", "space_group": "P6_3/mmc", "share_of_atoms": 0.259, "formation_energy_eV_per_atom": -1.953, "structure_is_from": "our own calculations"}, {"formula": "Zr3Zn3N", "space_group": "Fd-3m", "share_of_atoms": 0.087, "formation_energy_eV_per_atom": -0.849, "structure_is_from": "the Materials Project"}, {"formula": "V8N", "space_group": "P4_2/mnm", "share_of_atoms": 0.016, "formation_energy_eV_per_atom": -0.387, "structure_is_from": "the Materials Project"}], "energy_above_that_mixture_meV_per_atom": 14}, "notes_on_the_results": {"notes": ["Through its 3 N, Zr shares edges with 1 Zr and 2 V, and corners with 1 Zr (Zr–N–Zr 180°) and 8 V. Through its 3 N, each V shares edges with 1 Zr and 2 V, and corners with 4 Zr and 5 V (V–N–V 97 to 180°). That count leaves out Zn.", "The formation energy is relative to ω-Zr (lower in r²SCAN than its usual form), bcc V, hcp Zn and N₂ molecules.", "The ZrN in the mixture lies 16 meV per atom below a measured form, which is in space group Fm-3m (COD 1538058).", "No lower state came from starting with parallel or opposed spins."]}, "run_times": {"relaxation_and_ground_state": ["The learned potential PET-OMat, first guess at the structure, which DFT may not use (24 atoms): 10 s on 4 vCPUs (AMD EPYC).", "r²SCAN single point (24 atoms, 36 k-points, spin-polarised): 28 s on 4 vCPUs (AMD EPYC).", "r²SCAN single point, 11 runs: from 9 s (24 atoms, 120 k-points, light settings) to 48 s (48 atoms, 60 k-points, spin-polarised, light settings) on 16 vCPUs, summing to 5.4 min.", "r²SCAN relaxation (24 atoms, 147 k-points, 6 steps): 23 s on 16 vCPUs (AMD EPYC).", "r²SCAN single point with band energies (24 atoms, 192 k-points, bands at 234 k-points): 36 s on 16 vCPUs (AMD EPYC).", "Together these used 1.7 vCPU-hours."]}}